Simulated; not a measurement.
{"formula": "Rb3Ac2PuTe6", "space_group": "C2/m", "property": "electric field gradients and quadrupole couplings", "method": {"name": "r²SCAN+rVV10", "program": "dft", "known_error": "In our tests on 74 crystals, none a known magnet or with a U, 83 quadrupole couplings lay typically 10% from the measured ones, but small ones can be far off, and in four salts with nearly degenerate d orbitals Fe's Mössbauer splittings were mostly 1.6 to 3 times too large."}, "notes": ["The gradients are for atoms at rest. Vzz is the tensor's principal value of largest size. A coupling is the size of eQVzz/h, for the isotope's tabulated quadrupole moment Q (Stone, IAEA, INDC(NDS)-0833, 2021). A site's number counts its element's sites in the structure's order.", "Spin–orbit coupling is left out, which can move the gradients at and beside Pu and Te. In our tests it moved some heavy elements' by next to nothing, and Bi's in Bi₂Se₃ by over half.", "We haven't compared a gradient at Ac with measurement, so the known error doesn't cover it.", "The gradients are those of the magnetic state, whose order, uneven filling of the orbitals or slight distortion can give a site a gradient or an asymmetry that the structure's symmetry forbids. Where it makes a site's atoms differ, the largest is given. An NQR line leaves out the hyperfine field of that order, which would split it.", "The remaining notes are on the crystal's structure and ground state.", "A partly filled 5f shell has several states in r²SCAN, and a calculation can end in one that is up to 0.1 eV per atom above the lowest, with another gap and another ranking of the magnetic orders.", "With moments on an open 5f shell, the gap in r²SCAN+rVV10 was typically one to two thirds of HSE06's in our tests, both without spin–orbit coupling, which may narrow them.", "r²SCAN+rVV10 can choose the wrong magnetic order, or give one to a crystal that really has none."], "caution": "The crystal's structure or ground state is in some doubt; see the notes after the results.", "structure": {"cell": {"a": 8.28, "b": 14.292, "c": 8.859, "beta": 108.14}, "sites": [["Rb", "2a", 0, 0, 0], ["Rb", "4g", 0, 0.33, 0], ["Ac", "4h", 0, 0.1662, 0.5], ["Pu", "2d", 0, 0.5, 0.5], ["Te", "4i", 0.2506, 0, 0.7134], ["Te", "8j", 0.2308, 0.3398, 0.712]], "relaxed_in": "r²SCAN+rVV10", "starting_structure": "a calculated one from the Alexandria database"}, "values": {"sites": {"Rb1": {"Vzz_1e21_V_per_m2": -2.53, "asymmetry": 0.22, "Vzz_axis": "at 42° to its shortest bond (to Te)", "isotope": "87Rb", "quadrupole_coupling_size_MHz": 8.17, "highest_NQR_line_MHz": 4.12}, "Rb2": {"Vzz_1e21_V_per_m2": -2.31, "asymmetry": 0.06, "Vzz_axis": "at 39° to its shortest bond (to Te)", "isotope": "87Rb", "quadrupole_coupling_size_MHz": 7.44, "highest_NQR_line_MHz": 3.72}, "Ac": {"Vzz_1e21_V_per_m2": 6.29, "asymmetry": 0.02}, "Pu": {"Vzz_1e21_V_per_m2": null}, "Te1": {"Vzz_1e21_V_per_m2": 1.57, "asymmetry": 0.5}, "Te2": {"Vzz_1e21_V_per_m2": 3.53, "asymmetry": 0.16}}}, "ground_state": {"method": "r²SCAN+rVV10", "program": "dft", "energy_above_hull_meV_per_atom": 5, "magnetic_order": "ferromagnetic", "kind_of_order_is_decided_in_this_method": false}, "notes_on_the_results": {"notes": ["In 10²¹ V/m², Vzz comes out as +5.76 (asymmetry 0.57) at Pu. That isn't given as a value, since the f shell may be partly filled, and this calculation can't be relied on for which of its orbitals are filled.", "The remaining notes are on the crystal's structure and ground state.", "The ground state's moments on plutonium are the spins alone, without the orbital moments that spin–orbit coupling brings. The real moments on plutonium, and their order, may be quite different, or they may vanish.", "The magnetic order is undecided, since the lowest states are too close to rank with confidence.", "The gap depends on the order: in r²SCAN+rVV10 and on the same k-points, another state, with opposed spins and no net moment, has a gap that is 0.09 eV wider."]}, "run_times": {"this_property": ["r²SCAN+rVV10 single point with electric field gradients (12 atoms, 144 k-points, spin-polarised): 92 s on 16 vCPUs (AMD EPYC)."]}}